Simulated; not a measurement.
{"formula": "Ga2SnSe4", "space_group": "Cccm", "property": "spin–orbit splittings at the band edges", "method": {"name": "r²SCAN with spin–orbit coupling", "program": "dft", "known_error": "In our tests on 11 semiconductors with no atom heavier than tellurium, r²SCAN's split-off energies were typically 5% under the measured ones (in Carrier and Wei, arXiv:cond-mat/0403409), while its gaps are usually too narrow, and its spin splittings have had only one test against measurement (Sakano et al., arXiv:1205.3005)."}, "notes": ["The bands, and so the gap, were made self-consistent with spin–orbit coupling, with no atom moved.", "The crystal has an inversion, which with time reversal keeps every level twofold, so no band's spins are split.", "Coordinates of k are in the reciprocal axes of the conventional cell.", "The remaining notes are on the crystal's structure and ground state.", "The gap in r²SCAN+rVV10 is typically 20 to 30% too narrow, by our tests."], "values": {"r²SCAN_gap_without_the_coupling_eV": 1.63, "r²SCAN_gap_with_the_coupling_eV": 1.6, "valence_top_at": "zone-boundary point k = (0, 1, 0)", "conduction_bottom_at": "near k = (0.27, 1, 0)", "valence_spin_splitting_meV": 0, "valence_spin_splitting_coefficient_α_eV_Å": 0, "conduction_spin_splitting_meV": 0, "conduction_spin_splitting_coefficient_α_eV_Å": 0}, "structure": {"cell": {"a": 6.26, "b": 10.628, "c": 10.673}, "sites": [["Ga", "8l", 0.0017, 0.2622, 0], ["Sn", "4a", 0, 0, 0.25], ["Se", "8k", 0.25, 0.25, 0.1736], ["Se", "8l", 0.2325, 0.9227, 0]], "relaxed_in": "r²SCAN+rVV10", "starting_structure": "a calculated one from the Alexandria database"}, "ground_state": {"method": "r²SCAN+rVV10", "program": "dft", "energy_above_hull_meV_per_atom": 38, "magnetic_order": "none"}, "notes_on_the_results": {"notes": ["Without the coupling, neither edge is a threefold level that lies clear of the other bands, so no split-off energy is given."]}, "run_times": {"this_property": ["r²SCAN single point, 2 runs (14 atoms): 9 s (32 k-points) and 16 s (108 k-points) on 4 vCPUs (AMD EPYC).", "r²SCAN single point with band energies (14 atoms, 32 k-points, bands at 55 k-points): 11 s on 16 vCPUs (AMD EPYC).", "r²SCAN single point with band energies (14 atoms, 32 k-points, bands at 32 k-points): 31 s on 4 vCPUs (AMD EPYC).", "r²SCAN+SOC single point with band energies (14 atoms, 32 k-points, with a search for the band edges over many further k-points): 21 s on 16 vCPUs (AMD EPYC).", "Together these used 12 vCPU-minutes."]}}